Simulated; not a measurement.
{"formula": "MgGaSn2", "space_group": "Cmmm", "property": "relaxed structure and formation energy", "method": {"name": "r²SCAN", "program": "dft", "known_error": "On alloys and other crystals with few anions or none in our tests, it missed measured formation enthalpies by 0.05 eV per atom and volumes by 1.5% on average. Its competing phases and elements may have used any of our builds. Put on one zero, their energies agreed within 0.13 meV per atom in nine of ten, but about one magnetic run in fifty ended in another state."}, "notes": ["A learned potential took the relaxation's first steps, and DFT finished it. No distortion of lower symmetry was looked for, except any that an order of spins or orbitals brings, so the crystal may be unstable against one.", "The values with spin–orbit coupling rest on a further run, with no atom moved. All the others leave it out.", "The hull is built from a list of measured and predicted phases of these elements, in the same method. Most of those were relaxed by a learned potential and then loosely by DFT, which in a few left the potential's cell as it was.", "The states at the Fermi level are averaged over about 0.1 eV.", "The formation energy is relative to hcp Mg, α-Ga and grey Sn.", "Our list of phases has no other structure of this formula, so none was compared.", "r²SCAN puts grey tin, the reference for Sn, about 0.1 eV per atom too far below white tin, the metal (against the real difference in Mehl et al., arXiv:2010.07168). So a metal's formation energy can be about 0.1 eV too high for each Sn atom, as our fit to measured intermetallics also finds, with a wide scatter. That changes its energy above the hull only where elemental Sn is a competing phase."], "values": {"formation_energy_eV_per_atom": 0.065, "energy_above_hull_meV_per_atom": 172, "cohesive_energy_eV_per_atom": 2.7, "band_gap_eV": 0.0, "states_at_fermi_level_per_eV_per_atom": 0.41, "unenhanced_sommerfeld_coefficient_mJ_per_K2_per_mol_of_atoms": 0.96, "density_g_per_cm3": 5.95, "volume_Å3_per_atom": 23.11, "magnetic_order": "none", "formation_energy_with_spin_orbit_eV_per_atom": 0.068, "band_gap_with_spin_orbit_eV": 0.0, "states_at_fermi_level_with_spin_orbit_per_eV_per_atom": 0.41, "dimensions_of_bonding": 3, "is_polar": false, "nearest_neighbours_Å": {"Ga–Sn": 3.15, "Mg–Sn": 3.15}, "neighbours": {"Mg": "8 Sn at 3.15 Å, 2 Ga at 3.27 Å and 2 Mg at 3.34 Å", "Ga": "8 Sn at 3.15 Å, 2 Mg at 3.27 Å and 2 Ga at 3.34 Å", "Sn": "4 Mg at 3.15 Å, 4 Ga at 3.15 Å and 4 Sn (2 at 3.27 and 2 at 3.34 Å) [cuboctahedron]"}, "lowest_mixture_of_other_formulas": [{"formula": "Sn", "share_of_atoms": 0.425}, {"formula": "Mg2Ga5", "space_group": "I4/mmm", "share_of_atoms": 0.35, "formation_energy_eV_per_atom": -0.137, "structure_is_from": "the Materials Project"}, {"formula": "Mg2Sn", "space_group": "Fm-3m", "share_of_atoms": 0.225, "formation_energy_eV_per_atom": -0.26, "structure_is_from": "the Materials Project"}], "energy_above_that_mixture_meV_per_atom": 172}, "structure": {"cell": {"a": 6.534, "b": 8.477, "c": 3.337}, "sites": [["Mg", "2a", 0, 0, 0], ["Ga", "2b", 0.5, 0, 0], ["Sn", "4f", 0.25, 0.25, 0.5]], "relaxed_in": "r²SCAN", "before_relaxation": {"source": "a calculated one from the Alexandria database", "space_group": "Cmmm", "cell": {"a": 6.823, "b": 8.292, "c": 3.346}, "sites": [["Mg", "2a", 0, 0, 0], ["Ga", "2b", 0.5, 0, 0], ["Sn", "4f", 0.25, 0.25, 0.5]]}}, "notes_on_the_results": {"notes": ["No moments survive from a start with parallel spins."]}, "run_times": {"relaxation_and_ground_state": ["The learned potential PET-MAD, first guess at the structure, which DFT may not use (4 atoms): 13 s on 4 vCPUs (AMD EPYC).", "r²SCAN single point, 3 runs (4 atoms): from 5 s (336 k-points, light settings) to 8 s (336 k-points, spin-polarised, light settings) on 4 vCPUs (Intel Xeon), summing to 21 s.", "r²SCAN relaxation (4 atoms, 384 k-points, 17 steps): 25 s on 4 vCPUs (Intel Xeon).", "r²SCAN relaxation (4 atoms, 2,200 k-points, 7 steps): 19 s on 16 vCPUs (Intel Xeon).", "r²SCAN single point with band energies (4 atoms, 480 k-points, bands at 382 k-points): 18 s on 4 vCPUs (Intel Xeon).", "r²SCAN single point with density of states (4 atoms, 1,458 k-points): 27 s on 4 vCPUs (Intel Xeon).", "r²SCAN+SOC single point with density of states (4 atoms, 1,458 k-points): 30 s on 16 vCPUs (Intel Xeon).", "Together these used 20 vCPU-minutes."]}}